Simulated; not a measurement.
{"formula": "RbDyS2", "space_group": "R-3m", "property": "point defect", "of": {"defect": "P on S's site"}, "method": {"name": "r²SCAN+rVV10 supercell at one k-point, searched from several starting structures in PBEsol, corrected for its size, and set against HSE06's band edges", "program": "VASP 6.6.1, with our DFT code for the band edges and the permittivity, and pydefect 0.10.1 for the correction", "known_error": "Twenty-four acceptors' levels were 0.26 eV from measured ones on average, and mostly too deep; formation energies were 0.5 eV off for Schottky and Frenkel pairs, nearly all in halides, and a like calculation of neutral oxygen vacancies was 0.8 eV off."}, "notes": ["Charges from +3 to −1 were calculated, in a supercell of 48 atoms whose images lie 11.3 Å apart. There, at one mean-value k-point, away from Γ, VASP relaxed 18 defect structures with PBEsol, and then, with r²SCAN+rVV10, the best at each charge that the defect held. A relaxation stops, often at its first step in the second functional, once it is predicted to gain under 4 meV more in the first or 8 meV in the second, and that gain is counted. One that runs out of steps may have up to 50 meV left. The size correction (after Kumagai and Oba) uses a static permittivity of 7.3 to 13.0 by axis.", "The remaining notes are on the crystal's structure and ground state.", "Dy is calculated as trivalent, with its 4f electrons held in the core, so their moment and levels are left out. Its PAW file is pslibrary's, regenerated with an added f projector that was set by agreement with VASP.", "The gap in r²SCAN+rVV10 is usually too narrow, but the 4f levels that are left out, above all Pr's and Tb's, can really lie inside a wide gap, and make the real one narrower still."], "caution": "Some of these results are doubtful; see the notes after them.", "structure": {"cell": {"a": 4.036, "c": 22.828}, "sites": [["Rb", "3a", 0, 0, 0], ["Dy", "3b", 0, 0, 0.5], ["S", "6c", 0, 0, 0.2312]], "relaxed_in": "r²SCAN+rVV10", "starting_structure": "a measured one from the Crystallography Open Database"}, "values": {"host_band_gap_eV": 3.19, "stable_charges": [3, 2, 1, 0, -1], "transition_levels": [{"charges": "+3/+2", "above_valence_band_eV": 0.41, "below_conduction_band_eV": 2.78}, {"charges": "+2/+1", "above_valence_band_eV": 0.62, "below_conduction_band_eV": 2.57}, {"charges": "+1/0", "above_valence_band_eV": 0.73, "below_conduction_band_eV": 2.46}, {"charges": "0/-1", "above_valence_band_eV": 1.3, "below_conduction_band_eV": 1.89}], "formation_energy_with_fermi_level_at_valence_band_top_eV": {"+3": -0.11, "+2": 0.3, "+1": 0.92, "0": 1.66, "-1": 2.96}, "formation_energy_with_fermi_level_in_mid_gap_eV": 1.36, "growth_for_these_energies": {"favours_the_defect": "most", "chemical_potentials_from_elements_at_0_K_eV": {"P": -0.52, "S": -2.42}, "in_equilibrium_with": ["solid Rb₂S from the Materials Project", "solid DyP from the Materials Project", "solid Rb₂P₃ from the Materials Project"]}, "unpaired_electrons": {"+3": 0, "+2": 1, "+1": null, "0": 1, "-1": 0}, "capture_of_a_carrier": {"charge_before": 0, "captures": "electron", "zero_phonon_line_eV": 1.89, "relaxation_energy_eV": 0.52, "mean_phonon_energy_meV": 24, "huang_rhys_factor": 21.9, "classical_barrier_to_nonradiative_capture_eV": 0.9, "emission_peak_if_radiative_eV": 1.37, "emission_width_at_300_K_eV": 0.4}}, "ground_state": {"method": "r²SCAN+rVV10", "program": "our DFT code", "energy_above_hull_meV_per_atom": 0, "magnetic_order_without_4f_moments": "none"}, "notes_on_the_results": {"notes": ["Aligned by the mean electrostatic potential, HSE06's valence-band top lies 0.36 eV below r²SCAN+rVV10's, and its conduction-band bottom 0.23 eV above r²SCAN+rVV10's, whose gap is 2.61 eV with the supercell's settings. The 4f electrons of Dy are held in the core, so any band edge, level or trapping that they would bring is left out. Unless it is said below, a deep level stays put while those edges move, so its depth changes by that edge's shift.", "At a charge of −1, it has 3 Dy at 2.71 Å and 3 Rb at 3.28 Å, where S had 3 Dy at 2.76 Å and 3 Rb at 3.30 Å. At a charge of 0, with one unpaired electron and 55% of the atoms' spin on one P, it has 3 Dy at 2.79 to 2.82 Å and 3 Rb at 3.33 Å, where S had 3 Dy at 2.76 Å and 3 Rb at 3.30 Å. At a charge of +1, it has 1 S at 2.27 Å, 3 Dy at 2.72 to 2.93 Å and 1 Rb at 3.39 Å, where S had 3 Dy at 2.76 Å and 3 Rb at 3.30 Å (of which 2 Rb are now 3.73 to 3.75 Å away), and lies 0.6 Å off the site, and one S atom has moved 0.8 Å towards the defect's site. At a charge of +2, with one unpaired electron and 53% of the atoms' spin on one P, it has 1 S at 2.16 Å, 2 Dy at 2.72 Å and 1 Rb at 3.48 Å, where S had 3 Dy at 2.76 Å and 3 Rb at 3.30 Å (of which 2 Rb are now 4.00 Å away and 1 Dy is now 3.17 Å away), and lies 0.9 Å off the site, and one S atom has moved 0.7 Å towards the defect's site. At a charge of +3, it has 2 S at 2.18 Å and 3 Dy at 2.59 to 2.94 Å, where S had 3 Dy at 2.76 Å and 3 Rb at 3.30 Å (of which 3 Rb are now 4.25 to 4.69 Å away), and lies 1.4 Å off the site, and one Dy atom has moved 0.8 Å away from the defect's site.", "At a charge of 0 the defect can capture an electron from the conduction-band bottom, which frees 1.89 eV. The atoms then move, by 2.9 amu^½ Å in mass-weighted distance, and give 0.52 eV to phonons, so the emission peaks at 1.37 eV. Of that relaxation, 0.21 eV is the correction for the cell's size, mostly for the ions' polarisation beyond it. The motion and its forces are only those within the cell. By the forces that set off that motion, the phonons' mean energy is 24 meV, and so the Huang–Rhys factor is 22. That makes the band 0.26 eV wide at half its height in the cold, and 0.40 eV at 300 K. The two states' parabolas cross 0.90 eV up, which is the classical barrier to capture without light. Any error in HSE06's gap passes into these energies. Stiff modes rule the phonons' mean energy, so the Huang–Rhys factor is a lower bound. In our tests in GaN, this method's emission peaks were 0.15 to 0.9 eV too low.", "The spin isn't settled, since with two unpaired electrons the charge of +1 lies only about 0.10 eV higher than with none.", "With the Fermi level less than 0.04 eV above the valence-band top, or less than 0.24 eV below the conduction-band bottom, its energy is below zero, so it would form until it had pushed the Fermi level back.", "The charges +2 and +1 are stable by 0.11 eV at most, which is within this method's error, so they may not all be stable. Each charge's spin was chosen at a k-point that splits degenerate levels, and in PBEsol unless another came close there, so a higher one may be the true one. Only the nearest neighbours are listed, so longer bonds may be left out. HSE06 often makes so wide a gap too narrow, by a few tenths of an eV or, in the widest, by over 2 eV, so levels may lie further from one edge or both than is given, and one just inside the true gap may be missed. The edges' error also passes into the formation energies of charged states, and of those with a shallow or localised carrier."]}, "run_times": {"this_property": ["Our DFT code, r²SCAN single point, 2 runs (4 atoms): 5 s (100 k-points) and 6 s (432 k-points) on 4 vCPUs (AMD EPYC).", "Our DFT code, r²SCAN single point with band energies, 3 runs (4 atoms): from 5 s (100 k-points, bands at 8 k-points) to 6 s (196 k-points, bands at 4 k-points) on 4 vCPUs (AMD EPYC), summing to 17 s.", "Our DFT code, HSE06 single point (4 atoms, 100 k-points): 11 s on 16 vCPUs (AMD EPYC).", "Our DFT code, r²SCAN DFPT Γ-point phonons, permittivity and Born charges with their ground state (4 atoms, 100 k-points, 240-point k-mesh for the field's response in a reduced basis, 1,400-point k-mesh for the sum of the electric susceptibility): 2.7 min on 4 vCPUs (AMD EPYC).", "pydefect, finite-size charge corrections, 22 runs: 2 to 3 s each on 4 vCPUs, summing to 48 s.", "Its runs, timed or not, include those on the perfect crystal, and any on an element, but not those behind its hull of competing phases."]}}